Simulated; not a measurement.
{"formula": "YPdAuSn", "space_group": "F-43m", "property": "band gap", "method": {"name": "HSE06, without phonons or spin–orbit coupling", "program": "dft", "known_error": "In our tests HSE06 closed several narrow gaps, of up to 0.3 eV, and an optical one of 0.75 eV. A zero can also be false where the real crystal has a lower symmetry."}, "structure": {"cell": {"a": 6.867}, "sites": [["Y", "4a", 0, 0, 0], ["Pd", "4c", 0.25, 0.25, 0.25], ["Au", "4d", 0.75, 0.75, 0.75], ["Sn", "4b", 0.5, 0.5, 0.5]], "relaxed_in": "r²SCAN", "starting_structure": "a calculated one from the Alexandria database"}, "values": {"band_gap_eV": 0.0, "band_gap_with_spin_orbit_eV": null}, "ground_state": {"method": "r²SCAN", "program": "dft", "energy_above_hull_meV_per_atom": 83, "band_gap_eV": 0.0, "band_gap_with_spin_orbit_eV": 0.0, "magnetic_order": "none"}, "notes_on_the_results": {"notes": ["HSE06 with spin–orbit coupling wasn't run, since so plain a metal would have no gap with it either."]}, "run_times": {"this_property": ["HSE06 single point with band energies (4 atoms, 6×6×6 k-mesh, bands at 3 k-points): 14 s on 16 vCPUs (AMD EPYC)."]}}